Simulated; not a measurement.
{"formula": "AuSe2Br6", "space_group": "P-1", "property": "effective masses", "method": {"name": "r²SCAN+rVV10 without spin–orbit coupling or phonons, as the bare bands' conductivity masses, averaged over each edge's carriers at 300 K", "program": "The DFT code and BoltzTraP2 26.3.1", "known_error": "We have no test on magnets or on crystals of molecules, whose masses depend strongly on the functional, and whose real carriers often hop as small polarons."}, "notes": ["A carrier's mass is the harmonic mean over directions.", "The distance to the next band is the least at one k-point, among the states within 0.1 eV of the edge.", "The moments are held in their order, which a real crystal may have lost at 300 K. Another order, even of nearly the same energy, can halve or double a heavy mass.", "The remaining notes are on the crystal's structure and ground state.", "r²SCAN+rVV10 can choose the wrong magnetic order, or give one to a crystal that really has none."], "caution": "Some of these results are doubtful; see the notes after them.", "values": {"electron_mass_mₑ": 0.91, "electron_masses_by_direction_mₑ": {"at 9° from c": 0.39, "at 27° from [110]": 1.8, "at 23° from [1−10]": 5.5}, "electron_density_of_states_mass_mₑ": 2.4, "effective_density_of_conduction_states_at_300_K_per_cm3": 9.4e+19, "distance_to_the_next_conduction_band_of_its_spin_eV": 0.56, "hole_mass_mₑ": 1.5, "hole_masses_by_direction_mₑ": {"at 13° from c": 0.86, "at 26° from [110]": 1.3, "at 28° from [1−10]": 11}, "hole_density_of_states_mass_mₑ": 3.0, "effective_density_of_valence_states_at_300_K_per_cm3": 1.3e+20, "distance_to_the_next_valence_band_of_its_spin_eV": 1.12}, "structure": {"cell": {"a": 4.247, "b": 7.681, "c": 8.828, "alpha": 103.23, "beta": 99.43, "gamma": 90.74}, "sites": [["Au", "1a", 0, 0, 0], ["Se", "2i", 0.3501, 0.2296, 0.2269], ["Br", "2i", 0.0964, 0.4946, 0.2089], ["Br", "2i", 0.2554, 0.196, 0.4719], ["Br", "2i", 0.3099, 0.15, 0.837]], "relaxed_in": "r²SCAN+rVV10", "starting_structure": "a calculated one, made by putting other elements into a structure from the Materials Project or the Crystallography Open Database and relaxing it with the learned potential PET-OMat"}, "ground_state": {"method": "r²SCAN+rVV10", "program": "dft", "energy_above_hull_meV_per_atom": 42, "magnetic_order": "antiferromagnetic"}, "notes_on_the_results": {"notes": ["The gap of these bands, 0.17 eV, is well under HSE06's, 0.83, so their edges may be other states than the real ones, or have other shapes.", "The magnetic cell is twice as large as the crystal's primitive cell. That folds the bands, so the next band can be the same one, brought from another wavevector.", "The remaining notes are on the crystal's structure and ground state.", "In r²SCAN+rVV10, a gap as narrow as this crystal's is often half the real one, or less."]}, "run_times": {"this_property": ["r²SCAN+rVV10 single point with band energies, 7 runs (18 atoms, 180 k-points, spin-polarised): from 60 s (bands at 50 k-points) to 3.5 min (bands at 287 k-points) on 16 vCPUs, summing to 15 min.", "BoltzTraP2, band interpolation and Boltzmann transport (18 atoms, 6 bands, 685 irreducible k-points): 22 s on 4 vCPUs (Intel Xeon).", "Together these used 4.0 vCPU-hours."]}}